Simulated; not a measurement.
{"formula": "MnGe2F6", "space_group": "C2/c", "property": "effective masses", "method": {"name": "r²SCAN+U+rVV10 without spin–orbit coupling or phonons, as the bare bands' conductivity masses, averaged over each edge's carriers at 300 K", "program": "The DFT code and BoltzTraP2 26.3.1", "known_error": "We have no test on magnets, whose masses depend strongly on the functional and the U."}, "notes": ["A carrier's mass is the harmonic mean over directions.", "The distance to the next band is the least at one k-point, among the states within 0.1 eV of the edge.", "The moments are held in their order, which a real crystal may have lost at 300 K. Another order, even of nearly the same energy, can halve or double a heavy mass.", "These masses can depend strongly on the U, and with the same U two codes differed by a quarter in one of our tests. Real carriers in such a crystal may hop as small polarons, which are left out.", "Coordinates of k are in the reciprocal axes of the conventional cell.", "The remaining notes are on the crystal's structure and ground state.", "In our tests on five chlorides and bromides, the gap in r²SCAN with a U was up to 1.5 eV too narrow. We have tested no fluoride, whose gap may be several eV too narrow.", "r²SCAN+U+rVV10 can choose the wrong magnetic order, or give one to a crystal that really has none."], "caution": "The crystal's structure or ground state is in some doubt; see the notes after the results.", "values": {"electron_mass_mₑ": 1.2, "electron_masses_by_direction_mₑ": {"at 10° from a": 0.6, "at 10° from the normal to the ab plane": 1.6, "along b": 4.4}, "electron_density_of_states_mass_mₑ": 1.9, "effective_density_of_conduction_states_at_300_K_per_cm3": 6.4e+19, "conduction_bottom_at": "zone-boundary point k = (0, 1, 0)", "distance_to_the_next_conduction_band_of_its_spin_eV": 0.89, "hole_mass_mₑ": 2.4, "hole_masses_by_direction_mₑ": {"at 6° from the normal to the bc plane": 1.4, "at 6° from c": 3.4, "along b": 4.6}, "hole_density_of_states_mass_mₑ": 2.5, "effective_density_of_valence_states_at_300_K_per_cm3": 1e+20, "valence_top_at": "Γ", "distance_to_the_next_valence_band_of_its_spin_eV": 0.23}, "structure": {"cell": {"a": 10.604, "b": 8.839, "c": 8.256, "beta": 133.3}, "sites": [["Mn", "4e", 0, -0.0613, 0.25], ["Ge", "8f", 0.1833, 0.4144, 0.2997], ["F", "8f", 0.1113, 0.1303, 0.6283], ["F", "8f", 0.1904, 0.1217, 0.3971], ["F", "8f", 0.2673, 0.3886, 0.9139]], "relaxed_in": "r²SCAN+U+rVV10 (U = 1.7 eV on Mn)", "starting_structure": "a calculated one from the Alexandria database"}, "ground_state": {"method": "r²SCAN+U+rVV10", "program": "dft", "energy_above_hull_meV_per_atom": 113, "magnetic_order": "antiferromagnetic"}, "notes_on_the_results": {"notes": ["The remaining notes are on the crystal's structure and ground state.", "The crystal's relaxation moved far from the starting structure.", "Started from a learned potential's guess instead, DFT relaxes the crystal into another form, with space group C2/c and 17.07 Å³ per atom, which is 22 meV per atom lower.", "Another structure of this formula, one built by analogy with a form of MnGe₂O₆, in space group P2_1/c, lies 56 meV per atom below the crystal."]}, "run_times": {"this_property": ["r²SCAN+U+rVV10 single point with band energies, 5 runs (18 atoms, 144 k-points, spin-polarised): from 33 s (bands at 55 k-points) to 2.7 min (bands at 320 k-points) on 16 vCPUs, summing to 7.4 min.", "BoltzTraP2, band interpolation and Boltzmann transport (18 atoms, 6 bands, 574 irreducible k-points): 7 s on 4 vCPUs (AMD EPYC).", "Together these used 2.0 vCPU-hours."]}}